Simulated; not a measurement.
{"material": "amorphous Sn₅₉In₃₆Zn₅ oxide", "family": "amorphous oxide semiconductors", "design": {"base": "Sn", "second": "In", "second_percent": 36, "third": "Zn", "third_percent": 5, "fourth": null, "fourth_percent": 0}, "nominal_atomic_percent": {"In": 13.0, "O": 63.9, "Sn": 21.3, "Zn": 1.81}, "method": "One cell of this glass, which learned potentials quenched from the melt and DFT then relaxed. One cell's values scatter about the glass's. Springs kept the hot anions from pairing. So fast a quench leaves more disorder than a real glass has, and the composition may really crystallise or unmix. VASP then calculated the cells in r²SCAN+rVV10 at one k-point, without spin. A cell counts as relaxed if no force is over 0.15 eV/Å. A learned potential proposes how the ions follow a strain or a field, and directions in which it slides are pinned. That can leave one cell's modulus a fifth too high. The moduli are Voigt's averages, an upper bound. Neighbours are counted within 1.32 times the cation's usual distance to its three nearest anions, and their means are over the cations. The mean bond length averages each kind of bond's median. The formation energy is from the elements' crystals and molecules, whose runs had their own cutoff and k-meshes, with no correction. The electrons' responses are plain r²SCAN's. ε∞ is from our DFT code, by perturbation theory on a 3×3×3 mesh, with the cells as VASP had relaxed them. The ions' part of κ is VASP's, with Born charges from a finite field at one k-point. The spectrum is VASP's, of independent electrons on a 3×3×3 mesh, with the empty bands raised by HSE06's shift. Tauc's line is fitted where α is 30,000 to 200,000 per cm, and no gap is given where it ends well below the cells' lowest transitions. The index is at 633 nm, from our DFT code's ε∞, with that spectrum's dispersion.", "check_against_measurements": {"summary": "Against measurements on dense films and bulk glasses of oxides and oxynitrides, this method's mean error, and its root-mean-square error in a change, were: density 1% low and 5% (45 cases); Young's modulus 18% low and 21% (29 cases); index 1% high and 3% (34 cases); dielectric constant κ 3% low and 37% (76 cases); Tauc gap 13% low and 23% (31 cases, and 1 with no value). Over amorphous materials of all sorts, they were 1% high and 2% for 50 bond lengths, and 1% high and 13% for 53 coordination numbers. No formation energy or thermal conductivity was compared. Those cases had ε∞ from VASP's finite field at one k-point, so the index and κ with our DFT code's ε∞ haven't been compared with measurements.", "properties": {"density": {"bar": "met", "least_change_taken_as_resolved": "12%"}, "Young's modulus": {"bar": "missed, with an error in a change of 21% (23% among films), against a bar of 11% and 64% for predicting no change", "least_change_taken_as_resolved": "26%"}, "refractive index": {"bar": "missed, with an error in a change of 4.1% among films, against a bar of 3.5% and 19% for predicting no change", "least_change_taken_as_resolved": "7%"}, "dielectric constant κ": {"bar": "missed, with an error in a change of 37% (45% among films), against a bar of 15% and 90% for predicting no change", "least_change_taken_as_resolved": "57%"}, "mean bond length": {"bar": "missed, with an error in a change of 2.7% among films, against a bar of 2% and 22% for predicting no change", "least_change_taken_as_resolved": "4%"}, "mean coordination number": {"bar": "missed, with an error in a change of 13% (15% among films), against a bar of 10% and 69% for predicting no change", "least_change_taken_as_resolved": "17%"}}}, "atoms_in_the_cell": {"In": 12, "O": 62, "Sn": 21, "Zn": 2}, "density_g_per_cm3": 6.651, "youngs_modulus_gpa": 120.044, "mean_coordination": 5.743, "mean_bond_length_angstrom": 2.096, "formation_energy_ev_per_atom": -1.746, "static_dielectric_constant": 16.063, "refractive_index": 2.17, "bulk_modulus_gpa": 120.149, "shear_modulus_gpa": 45.012, "electronic_dielectric_constant": 4.416, "hse06_gap_between_levels_at_gamma_ev": 1.823, "failures": [], "structure_from_the_learned_potential": {"cubic_cell_side_angstrom": 10.781, "positions_angstrom": {"In": [[2.826, 5.792, 4.286], [6.422, 1.529, 0.978], [3.398, 0.068, 9.688], [0.635, 3.291, 3.602], [1.169, 2.464, 9.717], [8.763, 6.381, 7.681], [8.867, 0.236, 9.53], [8.937, 1.321, 3.672], [0.272, 8.65, 8.419], [2.887, 6.121, 9.135], [5.271, 8.448, 4.195], [8.775, 3.606, 9.579]], "O": [[5.383, 1.209, 9.839], [9.645, 3.887, 7.625], [6.166, 6.498, 4.008], [2.606, 5.157, 7.257], [6.951, 7.989, 9.722], [9.756, 5.0, 0.451], [9.084, 8.475, 7.536], [1.989, 9.545, 2.784], [4.28, 1.572, 3.295], [10.531, 2.003, 5.299], [6.803, 5.441, 1.005], [2.874, 1.874, 0.0], [7.107, 9.477, 4.182], [1.392, 7.163, 5.145], [0.99, 9.672, 6.51], [2.569, 1.345, 5.692], [10.403, 7.994, 2.269], [7.571, 2.216, 8.221], [7.794, 2.974, 0.502], [6.645, 4.118, 3.206], [7.695, 5.339, 9.133], [4.908, 9.48, 2.135], [4.291, 2.6, 7.977], [0.006, 6.433, 8.146], [7.78, 3.154, 5.247], [3.672, 4.585, 2.732], [4.979, 7.096, 0.773], [8.467, 0.481, 5.527], [5.742, 1.145, 5.84], [9.299, 8.281, 4.748], [1.729, 4.154, 5.158], [1.393, 3.528, 1.517], [1.725, 1.567, 2.934], [2.173, 9.598, 0.249], [9.521, 3.119, 2.865], [3.798, 7.192, 3.008], [4.396, 10.345, 7.811], [0.895, 5.574, 2.961], [7.487, 10.603, 0.366], [4.919, 6.954, 8.404], [2.111, 6.884, 0.386], [6.978, 1.389, 3.011], [4.683, 9.259, 10.219], [1.353, 2.89, 7.505], [3.666, 9.596, 5.012], [5.014, 3.037, 1.101], [7.192, 5.718, 6.503], [9.914, 5.525, 5.591], [2.301, 8.019, 8.211], [1.435, 4.594, 9.798], [9.899, 0.732, 7.686], [7.176, 10.356, 8.05], [9.999, 1.978, 10.112], [10.279, 9.523, 10.245], [1.63, 0.555, 8.724], [3.962, 7.062, 5.649], [9.726, 10.555, 2.441], [8.825, 5.824, 3.216], [7.528, 7.943, 1.723], [4.672, 3.874, 5.274], [6.27, 8.393, 6.462], [4.458, 4.926, 9.91]], "Sn": [[8.616, 8.907, 2.957], [2.555, 8.41, 6.24], [3.215, 2.711, 1.876], [7.682, 5.153, 4.712], [3.335, 8.33, 1.377], [10.516, 6.802, 4.063], [5.874, 2.436, 4.367], [5.663, 8.883, 8.366], [3.193, 3.253, 6.472], [6.288, 8.985, 0.655], [5.321, 5.671, 2.342], [6.072, 6.103, 9.992], [0.902, 5.334, 0.849], [7.982, 9.439, 6.124], [8.362, 4.386, 1.778], [0.954, 0.904, 6.845], [0.46, 9.62, 1.333], [8.883, 2.188, 6.661], [5.788, 1.196, 7.808], [0.589, 4.833, 6.983], [2.865, 0.275, 3.939]], "Zn": [[5.439, 6.377, 6.578], [4.469, 3.027, 9.931]]}}, "structure_relaxed_by_dft": {"cubic_cell_side_angstrom": 10.763, "positions_angstrom": {"In": [[2.828, 5.781, 4.292], [6.399, 1.519, 0.979], [3.39, 0.056, 9.667], [0.632, 3.286, 3.6], [1.159, 2.456, 9.707], [8.733, 6.408, 7.712], [8.85, 0.231, 9.516], [8.925, 1.317, 3.65], [0.285, 8.672, 8.398], [2.873, 6.117, 9.119], [5.272, 8.427, 4.191], [8.754, 3.587, 9.56]], "O": [[5.372, 1.196, 9.826], [9.634, 3.873, 7.617], [6.164, 6.482, 4.004], [2.603, 5.159, 7.239], [6.952, 7.958, 9.701], [9.73, 5.004, 0.436], [9.08, 8.486, 7.528], [1.974, 9.527, 2.794], [4.27, 1.574, 3.295], [10.526, 2.009, 5.295], [6.789, 5.434, 0.997], [2.864, 1.853, 0.004], [7.095, 9.471, 4.166], [1.392, 7.156, 5.148], [0.991, 9.666, 6.47], [2.572, 1.346, 5.683], [10.388, 7.976, 2.25], [7.55, 2.214, 8.202], [7.772, 2.962, 0.501], [6.636, 4.11, 3.203], [7.659, 5.312, 9.11], [4.892, 9.484, 2.123], [4.277, 2.592, 7.961], [0.009, 6.44, 8.124], [7.766, 3.152, 5.24], [3.655, 4.573, 2.735], [4.961, 7.085, 0.774], [8.47, 0.481, 5.507], [5.743, 1.142, 5.827], [9.283, 8.264, 4.743], [1.732, 4.144, 5.15], [1.386, 3.52, 1.507], [1.712, 1.555, 2.926], [2.177, 9.581, 0.253], [9.499, 3.127, 2.865], [3.786, 7.183, 3.011], [4.38, 10.316, 7.779], [0.898, 5.568, 2.952], [7.481, 10.575, 0.373], [4.907, 6.933, 8.381], [2.106, 6.877, 0.396], [6.966, 1.384, 3.002], [4.683, 9.237, 10.183], [1.353, 2.886, 7.506], [3.673, 9.582, 5.0], [5.005, 3.043, 1.111], [7.203, 5.711, 6.496], [9.908, 5.497, 5.559], [2.306, 8.024, 8.207], [1.424, 4.591, 9.778], [9.877, 0.72, 7.675], [7.163, 10.337, 8.037], [9.98, 1.959, 10.12], [10.27, 9.512, 10.235], [1.617, 0.526, 8.706], [3.964, 7.052, 5.644], [9.713, 10.534, 2.431], [8.815, 5.828, 3.199], [7.491, 7.914, 1.734], [4.675, 3.883, 5.273], [6.277, 8.368, 6.444], [4.428, 4.919, 9.907]], "Sn": [[8.599, 8.884, 2.947], [2.565, 8.405, 6.235], [3.206, 2.704, 1.871], [7.692, 5.147, 4.706], [3.327, 8.314, 1.387], [10.507, 6.794, 4.055], [5.872, 2.438, 4.359], [5.657, 8.859, 8.342], [3.185, 3.254, 6.46], [6.275, 8.966, 0.648], [5.311, 5.65, 2.34], [6.048, 6.087, 9.975], [0.894, 5.33, 0.847], [7.971, 9.433, 6.109], [8.343, 4.382, 1.768], [0.949, 0.911, 6.831], [0.461, 9.61, 1.334], [8.87, 2.186, 6.646], [5.772, 1.19, 7.795], [0.581, 4.831, 6.975], [2.862, 0.277, 3.937]], "Zn": [[5.436, 6.333, 6.561], [4.458, 3.022, 9.915]]}}, "run_times": ["r²SCAN response to a field in our DFT code, 4 runs (97 to 103 atoms): 28 to 33 s each on one H100."]}